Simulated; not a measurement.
{"reaction": "SnHMe3 → SnMe3 + H", "what": "Loss of H from hydridotrimethyltin as a radical, in the gas", "ligands": {"Me": "methyl"}, "about": "Each species is calculated as one uncharged molecule in vacuum, in its lowest form found, whatever its form in a real solid, liquid or vapour. Molecules are chosen to fill series, and some have never been made.", "series": ["Loss of H from MHMe3 as a radical, in the gas", "Loss of X from SnMe3X as a radical, in the gas", "Loss of H from SnHZ3 as a radical, in the gas", "Loss of H from SnHₙMe₄₋ₙ as a radical, in the gas"], "method": {"program": "The DFT code, in Gaussian basis sets, with all electrons and scalar relativity (X2C).", "structures": "Shapes, conformers and spins were searched with the learned potential OrbMol-v2. The lowest few of each spin were then relaxed in PBE0-D3(BJ), which also gave the harmonic vibrations. That used x2c-TZVPPall on C and H, and the energies' basis on other atoms.", "energies": "Single points on those structures, each with a search for lower electronic states, in x2c-TZVPPall (quadruple zeta from K on) with added diffuse functions, and with no counterpoise correction. Open shells are unrestricted, and so is a singlet where that lowers it. Each species has the spin that is lowest in ωB97M-V, which is the main method. ωB97M(2) is a double hybrid.", "CCSD(T)": "On restricted Hartree–Fock orbitals, in x2c-TZVPPall, plus MP2's change on going to x2c-QZVPPall with added diffuse functions. Hf to Hg instead have cc-pwCVTZ-PP and cc-pwCVQZ-PP, with core potentials. The valence is correlated, with any shells just under it, and the rest is frozen. It isn't extrapolated to a complete basis.", "thermal_terms": "An ideal gas at 1 bar, of rigid rotors with PBE0-D3(BJ)'s unscaled harmonic vibrations. The entropy of modes under about 100 cm⁻¹ is damped by Grimme's formula. Only one conformer counts, so entropies and free energies of floppy molecules are rough. All the methods share these terms, and the spin–orbit shift.", "charges_and_bond_orders": "Intrinsic charges and spin populations come from the DFT code's own form of intrinsic atomic orbitals, and bond orders are Wiberg–Mayer indices in similar orbitals.", "spin_orbit_coupling": "Its shift is that of self-consistent two-component PBE0, in a triple-zeta basis with spin–orbit core potentials on heavy atoms. A light degenerate radical has its first-order lowering instead, and a free F, Cl or Br atom has its hydride's shift plus that lowering (an atom's from the DFT code's built-in PBE atom)."}, "check_against_measurements": "On 36 measured main-group bond enthalpies (nearly all to H, halogens or alkyls, and none of them to Ga or In), ωB97M-V is off by a mean of 10 kJ/mol (3.1%), and passes the marks that were set beforehand. Its changes between like molecules are 18% off, and 40 of the 40 clear ones have the right sign. The other methods' mean errors are PBE0-D3(BJ) 4.7% on 39, r²SCAN-D4 5.4% on 39, ωB97M(2) 3.3%, CCSD(T) 3.3% on 38. Cases that the two ωB97M functionals were probably fitted to don't count for those.", "check_of_the_search": "Of 139 random reactions that were searched again, with 2.5 times the effort and other random starts, 0 of 263 species and 2 of 32 saddles came out over 4 kJ/mol lower. The largest fall in a barrier was 41 kJ/mol (13%). The reaction enthalpies moved by a mean of 0.1 kJ/mol (0.04%). That leaves out 1 whose repeat hadn't ended.", "products_less_reactants": {"enthalpy_at_298_K_kJ_per_mol": {"ωB97M-V": 320.4, "PBE0-D3(BJ)": 308.3, "r²SCAN-D4": 307.9, "ωB97M(2)": 322.4, "CCSD(T)": 323.1}, "agreement": "The 5 values agree on its sign. They span 15 kJ/mol, or 5% of ωB97M-V's.", "its_parts_kJ_per_mol": {"ωB97M-V electronic energy": 335.5, "spin–orbit shift": -0.3, "PBE0-D3(BJ) zero-point energy": -20.5, "heating to 298 K": 5.7}, "PBE0-D3(BJ)_entropy_at_298_K_J_per_mol_K": 118, "ωB97M-V_Gibbs_energy_at_1_bar_kJ_per_mol": {"298 K": 285, "500 K": 261, "700 K": 236}, "D3(BJ)_dispersion's_part_of_PBE0's_value_kJ_per_mol": 1.1}, "the_broken_bond_in_PBE0-D3(BJ)": {"ligand": "H", "distances_Å": {"Sn–H": 1.722}, "bond_order": 0.92, "relaxed_force_constant_N_per_m": 208, "ligand's_intrinsic_charge_e": -0.17, "ligand's_Bader_charge_e": -0.38, "electronic_energy_to_part_the_unrelaxed_fragments_kJ_per_mol": 324, "their_relaxation_afterwards_kJ_per_mol": {"the rest": -1, "the ligand": 0}}, "ceilings_on_the_rate": {"method": "A rough ceiling, as no path was searched: the equilibrium constant, times the rate at which the two products would rejoin if every collision of hard spheres 5 Å across did so, and at most kT/h. A barrier to rejoining, a change of spin or the need to line up makes the real rate lower, perhaps by powers of ten. It's the forward rate alone, in the high-pressure limit, so a small molecule at a reactor's pressure can be far slower, and a surface far faster. The rates aren't checked against measurements, and an error of 10 kJ/mol changes one 8-fold at 300 °C. The methods share their entropies, whose error can be tenfold too, and isn't in the spread.", "200 °C": {"log10_of_the_rate_per_s": {"ωB97M-V": -18.6, "PBE0-D3(BJ)": -17.2, "r²SCAN-D4": -17.2, "ωB97M(2)": -18.8, "CCSD(T)": -18.9}, "spread_across_methods_in_powers_of_ten": 1.7, "in_ωB97M-V": {"set_by": "the products' parting", "ΔH_kJ_per_mol": 322, "log10_of_the_prefactor_of_exp(−ΔH/RT)_per_s": 17.0}}, "300 °C": {"log10_of_the_rate_per_s": {"ωB97M-V": -12.4, "PBE0-D3(BJ)": -11.3, "r²SCAN-D4": -11.3, "ωB97M(2)": -12.6, "CCSD(T)": -12.7}, "spread_across_methods_in_powers_of_ten": 1.4, "in_ωB97M-V": {"set_by": "the products' parting", "ΔH_kJ_per_mol": 323, "log10_of_the_prefactor_of_exp(−ΔH/RT)_per_s": 17.0}}, "400 °C": {"log10_of_the_rate_per_s": {"ωB97M-V": -8.1, "PBE0-D3(BJ)": -7.2, "r²SCAN-D4": -7.1, "ωB97M(2)": -8.2, "CCSD(T)": -8.3}, "spread_across_methods_in_powers_of_ten": 1.2, "in_ωB97M-V": {"set_by": "the products' parting", "ΔH_kJ_per_mol": 324, "log10_of_the_prefactor_of_exp(−ΔH/RT)_per_s": 17.0}}}, "species": [{"species": "SnHMe3", "name": "hydridotrimethyltin", "formula": "C3H10Sn", "spin": "singlet", "starts_relaxed": {"by the learned potential": 16, "by DFT, until clearly higher": 1}, "in_PBE0-D3(BJ)": {"bonds_to_the_centre": [{"ligand": "H", "count": 1, "distances_Å": {"Sn–H": 1.722}, "bond_order": 0.92, "relaxed_force_constant_N_per_m": 208, "ligand's_intrinsic_charge_e": -0.17}, {"ligand": "Me", "count": 3, "distances_Å": {"Sn–C": 2.146}, "bond_order": 0.89, "relaxed_force_constant_N_per_m": 214, "ligand's_intrinsic_charge_e": -0.29}], "angles_degrees": {"C–Sn–C": [110], "C–Sn–H": [109]}, "centre's_charge_e": {"intrinsic": 1.03, "Bader": 1.55}, "dipole_moment_D": 0.58, "highest_filled_level_eV": -7.83, "orbital_gap_eV": 7.56, "zero_point_energy_kJ_per_mol": 300.8, "entropy_at_298_K_J_per_mol_K": 370, "strongest_harmonic_infrared_bands_[cm⁻¹,km/mol]": [[513, 147], [765, 155], [787, 101], [1889, 217], [3155, 43]], "atoms_Å": "Sn 0.000 0.000 0.000; H -1.042 -1.278 0.495; C 1.783 -0.826 -0.864; H 2.446 -0.023 -1.187; H 1.535 -1.443 -1.728; H 2.308 -1.441 -0.134; C -1.004 1.217 -1.455; H -1.919 1.633 -1.033; H -0.357 2.038 -1.764; H -1.262 0.625 -2.333; C 0.515 1.197 1.705; H -0.380 1.625 2.156; H 1.028 0.592 2.452; H 1.176 2.009 1.400"}}, {"species": "SnMe3", "name": "trimethyltin", "formula": "C3H9Sn", "spin": "doublet", "⟨S²⟩_in_ωB97M-V": 0.752, "starts_relaxed": {"by the learned potential": 16, "by DFT, until clearly higher": 1}, "in_PBE0-D3(BJ)": {"bonds_to_the_centre": [{"ligand": "Me", "count": 3, "distances_Å": {"Sn–C": 2.164}, "bond_order": 0.91, "relaxed_force_constant_N_per_m": 194, "ligand's_intrinsic_charge_e": -0.28}], "angles_degrees": {"C–Sn–C": [108]}, "centre's_charge_e": {"intrinsic": 0.84, "Bader": 1.14}, "centre's_intrinsic_spin_population": 0.81, "dipole_moment_D": 0.38, "highest_filled_level_eV": -5.3, "orbital_gap_eV": 2.93, "zero_point_energy_kJ_per_mol": 280.2, "entropy_at_298_K_J_per_mol_K": 373, "strongest_harmonic_infrared_bands_[cm⁻¹,km/mol]": [[513, 70], [776, 134], [3052, 39], [3145, 23], [3166, 16]], "atoms_Å": "Sn 0.000 0.000 0.000; C 1.465 -0.328 1.559; H 2.473 -0.183 1.174; H 1.284 0.391 2.361; H 1.377 -1.337 1.961; C -1.965 -0.223 0.880; H -2.063 0.494 1.698; H -2.096 -1.230 1.273; H -2.740 -0.026 0.140; C 0.196 2.050 -0.667; H -0.552 2.279 -1.426; H 0.046 2.709 0.191; H 1.188 2.225 -1.080"}}, {"species": "H", "name": "hydrogen atom", "formula": "H", "smiles": "[H]", "spin": "doublet", "⟨S²⟩_in_ωB97M-V": 0.75}], "run_times": ["search over shapes, conformers and spins, with the learned potential OrbMol-v2, 2 runs (13 to 14 atoms): 50 to 52 s each on 4 vCPUs (AMD EPYC).", "PBE0-D3(BJ) relaxations and vibrations, in the DFT code, 3 runs (1 to 14 atoms): 4 to 248 s each on 4 vCPUs (AMD EPYC, Intel Xeon).", "single points in four functionals, with PBE0's charges and bond orders, in the DFT code, 3 runs (1 to 14 atoms): 7 to 102 s each on 4 vCPUs (AMD EPYC, Intel Xeon).", "PBE0 single points without and with spin–orbit coupling, in the DFT code, 3 runs (1 to 14 atoms): 3 to 35 s each on 4 vCPUs (AMD EPYC).", "CCSD(T) in a triple-zeta basis, and MP2 in a quadruple-zeta one, in the DFT code, 2 runs (13 to 14 atoms): 51 to 183 s each on 16 vCPUs (AMD EPYC).", "CCSD(T) in a triple-zeta basis, and MP2 in a quadruple-zeta one, in the DFT code (1 atoms): 2 s on 4 vCPUs (AMD EPYC).", "PBE0-D3(BJ) single points of the two unrelaxed fragments, in the DFT code (13 atoms): 7 s on 4 vCPUs (AMD EPYC)."]}